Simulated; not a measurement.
{"formula": "SrCuMn2Se4", "space_group": "Cmcm", "property": "magnetic ground state among collinear orders", "method": {"name": "r²SCAN", "program": "dft", "known_error": "On metals of V to Ni other than oxides and halides in our tests, it told rightly whether a magnet has a net moment or is an antiferromagnet in 82 of 96, made strong magnets' net moments 14% too large on average, and gave moments to 13 of 22 that have no magnetic order. Its competing phases and elements may have used any of our builds. Put on one zero, their energies agreed within 0.13 meV per atom in nine of ten, but about one magnetic run in fifty ended in another state."}, "notes": ["The moments are spins alone, and a site's is that within a sphere whose radius is about 0.4 of its atom's shortest bond.", "A label such as Se1 counts that element's sites, in the structure's order.", "The polarisation is averaged over about 0.1 eV.", "Without a U, r²SCAN can turn an insulating sulfide or selenide with moments into a metal, as r²SCAN did GaV₄S₈ in our tests, though most such metals had no gap in HSE06 either.", "r²SCAN can give a metal moments that are too large, or that the real one lacks, and can choose the wrong order."], "caution": "Some of these results are doubtful; see the notes after them.", "structure": {"cell": {"a": 3.956, "b": 12.991, "c": 13.566}, "sites": [["Sr", "4c", 0, 0.1239, 0.25], ["Cu", "4c", 0, 0.846, 0.25], ["Mn", "8f", 0, 0.3703, 0.0624], ["Se", "4a", 0, 0, 0], ["Se", "4c", 0, 0.4457, 0.25], ["Se", "8f", 0, 0.2647, 0.6068]], "relaxed_in": "r²SCAN", "starting_structure": "a calculated one from the Alexandria database"}, "values": {"magnetic_order": "ferromagnetic", "kind_of_order_is_decided_in_this_method": true, "net_moment_μB_per_formula_unit": 9.0, "magnetisation_T": 0.6, "site_moments_μB": {"Cu": -0.07, "Mn": 4.31, "Se1": -0.04}, "spin_polarisation_at_fermi_level_percent": 99, "whole_band_gap_of_the_insulating_spin_eV": 1.17, "list_of_orders": [{"order": "parallel spins", "energy_meV_per_magnetic_atom": 0}, {"order": "spins opposed in none of the Mn–Mn pairs at 3.77 Å, none at 4.07 Å, all at 5.09 Å and none at 5.47 Å", "energy_meV_per_magnetic_atom": 9.7}, {"order": "spins opposed in all of the Mn–Mn pairs at 3.77 Å, half at 4.07 Å, none at 5.09 Å and none at 5.47 Å", "energy_meV_per_magnetic_atom": 24}, {"order": "spins opposed in all of the Mn–Mn pairs at 3.77 Å, half at 4.07 Å, all at 5.09 Å and none at 5.47 Å", "energy_meV_per_magnetic_atom": 37}, {"order": "spins opposed in all of the Mn–Mn pairs at 3.77 Å, none at 4.07 Å, none at 5.09 Å and all at 5.47 Å", "energy_meV_per_magnetic_atom": 66}]}, "ground_state": {"method": "r²SCAN", "program": "dft", "energy_above_hull_meV_per_atom": 82}, "notes_on_the_results": {"notes": ["By their coarse meshes of k-points, the list's energies can be several meV off.", "The pairs that Se bridges at over 140° are Mn–Se–Mn at 5.47 Å (180°).", "This is the lowest state found from 13 collinear starts. The list's distances and energies, per Mn, are from rougher runs with fewer k-points, on the structure relaxed from parallel spins. With the two compared states relaxed and with the full k-points, the best other state lies 7.0 meV per Mn higher. The list leaves out further states, from +40 up.", "It is a half-metal, with its gap in the minority spin."]}}